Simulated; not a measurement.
{"formula": "Nb5V2Mo5", "space_group": "C2/m", "property": "electric field gradients and quadrupole couplings", "method": {"name": "r²SCAN", "program": "dft", "known_error": "In our tests on 74 crystals, 83 quadrupole couplings of various elements lay typically 10% from the measured ones, and within 25% four times in five, though small ones can be far off."}, "notes": ["The gradients are for atoms at rest. Vzz is the tensor's principal value of largest size. A coupling is the size of eQVzz/h, for the isotope's tabulated quadrupole moment Q (Stone, IAEA, INDC(NDS)-0833, 2021). A site's number counts its element's sites in the structure's order."], "caution": "Some of these results are doubtful; see the notes after them.", "values": {"sites": {"Nb1": {"Vzz_1e21_V_per_m2": 1.16, "asymmetry": 0.94, "Vzz_axis": "at 59° to its shortest bond (to Mo)", "isotope": "93Nb", "quadrupole_coupling_size_MHz": 8.94, "highest_NQR_line_MHz": 1.38}, "Nb2": {"Vzz_1e21_V_per_m2": 1.33, "asymmetry": 0.57, "Vzz_axis": "towards a neighbouring Nb", "isotope": "93Nb", "quadrupole_coupling_size_MHz": 10.3, "highest_NQR_line_MHz": 1.67}, "Nb3": {"Vzz_1e21_V_per_m2": 1.03, "asymmetry": 0.05, "Vzz_axis": "at 85° to its shortest bond (to Mo)", "isotope": "93Nb", "quadrupole_coupling_size_MHz": 7.99, "highest_NQR_line_MHz": 1.33}, "V": {"Vzz_1e21_V_per_m2": null}, "Mo1": {"Vzz_1e21_V_per_m2": -1.82, "asymmetry": 0.88, "isotope": "95Mo", "quadrupole_coupling_size_MHz": 0.969, "highest_NQR_line_MHz": 0.261}, "Mo2": {"Vzz_1e21_V_per_m2": 0.86, "asymmetry": 0.2, "isotope": "95Mo", "quadrupole_coupling_size_MHz": 0.459, "highest_NQR_line_MHz": 0.137}, "Mo3": {"Vzz_1e21_V_per_m2": -1.76, "asymmetry": 0.87, "isotope": "95Mo", "quadrupole_coupling_size_MHz": 0.934, "highest_NQR_line_MHz": 0.253}}}, "structure": {"cell": {"a": 13.457, "b": 4.464, "c": 7.842, "beta": 124.81}, "sites": [["Nb", "2a", 0, 0, 0], ["Nb", "4i", 0.0862, 0, 0.4204], ["Nb", "4i", 0.1694, 0, 0.838], ["V", "4i", 0.3323, 0, 0.6697], ["Mo", "2d", 0, 0.5, 0.5], ["Mo", "4i", 0.2498, 0, 0.2584], ["Mo", "4i", 0.4185, 0, 0.0857]], "relaxed_in": "r²SCAN", "starting_structure": "a calculated one from the Alexandria database"}, "ground_state": {"method": "r²SCAN", "program": "dft", "energy_above_hull_meV_per_atom": 54, "magnetic_order": "none"}, "notes_on_the_results": {"notes": ["In 10²¹ V/m², Vzz comes out as +0.26 (asymmetry 0.75) at V. That isn't given as a value, since it changes much with the k-points.", "At Nb1, a coarser mesh of k-points changes the gradient by 19%.", "At Nb2, a coarser mesh of k-points changes the gradient by 10%.", "At Nb3, a coarser mesh of k-points changes the gradient by 23%.", "By Löwdin's projections, Nb1's d orbitals hold 4.35 electrons, and dxy + dx²−y² − (dxz + dyz)/2 − dz² is −0.05, with z along the axis of Vzz; Nb2's d orbitals hold 4.38 electrons, and dxy + dx²−y² − (dxz + dyz)/2 − dz² is −0.02, with z along the axis of Vzz; Nb3's d orbitals hold 4.33 electrons, and dxy + dx²−y² − (dxz + dyz)/2 − dz² is −0.02, with z along the axis of Vzz. These counts move charge from anions to cations, so they compare only between sites with like neighbours, and to about 0.03 electron. A positive imbalance makes Vzz more positive, but uneven p orbitals, which aren't counted, often outweigh it.", "At Mo1, Mo2 and Mo3, a coarser mesh of k-points may change the gradient by up to a quarter, or by 0.04 × 10²¹ V/m² where it is small.", "Where the asymmetry is near 1, Vzz's sign and axis say little."]}, "run_times": {"this_property": ["r²SCAN single point with electric field gradients, 2 runs (12 atoms): 12 s (540 k-points) and 26 s (980 k-points) on 16 vCPUs.", "r²SCAN single point (12 atoms, 540 k-points): 16 s on 16 vCPUs (AMD EPYC).", "Together these used 14 vCPU-minutes."]}}